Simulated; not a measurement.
{"formula": "CrPS4", "space_group": "C2/m", "property": "spontaneous polarisation and its reversal", "method": {"name": "the symmetry of the structure as r²SCAN+rVV10 relaxed it, within 0.03 Å", "program": "dft", "known_error": "A shallow polar well can be lost in this method, as that of SbSI, a real ferroelectric, was in our tests."}, "notes": ["The remaining notes are on the crystal's structure and ground state.", "Without a U, the gap in r²SCAN+rVV10 of a compound with moments on an open d shell can be several times too narrow.", "r²SCAN+rVV10 can choose the wrong magnetic order, or give one to a crystal that really has none."], "values": {"spontaneous_polarisation_μC_per_cm2": 0}, "structure": {"cell": {"a": 10.878, "b": 7.267, "c": 6.15, "beta": 92.06}, "sites": [["Cr", "4g", 0, 0.2453, 0], ["P", "4i", 0.2024, 0, 0.8359], ["S", "4i", 0.1294, 0, 0.1457], ["S", "4i", 0.3935, 0, 0.8097], ["S", "8j", 0.1343, 0.2335, 0.7013]], "relaxed_in": "r²SCAN+rVV10", "starting_structure": "a measured one from the Crystallography Open Database"}, "ground_state": {"method": "r²SCAN+rVV10", "program": "dft", "energy_above_hull_meV_per_atom": 0, "magnetic_order": "antiferromagnetic"}, "notes_on_the_results": {"notes": ["The polar starting structure relaxes into one that isn't polar, and so has nothing to reverse.", "The remaining notes are on the crystal's structure and ground state.", "The crystal's relaxation began in space group C2 with 12 atoms in the primitive cell, and ended within 0.03 Å of the higher symmetry of space group C2/m."]}}